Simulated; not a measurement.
{"formula": "Li2O", "space_group": "Fm-3m", "property": "relaxed structure and ground state", "method": {"name": "r²SCAN", "program": "VASP 6.6.1", "in_general": "The crystal is relaxed with density functional theory in VASP, a plane-wave PAW code, using r²SCAN, a meta-GGA functional, with spin. DFT starts from a learned potential's guess (PET-MAD or PET-OMat) where that lies near the starting structure, and from the starting structure too where the guess goes far. A few collinear magnetic orders are tried wherever a moment survives, and the relaxation keeps the starting symmetry unless such an order lowers it. All this is at 0 K, for perfectly ordered crystals, without zero-point energy, spin–orbit coupling, a Hubbard U or long-range dispersion forces. VASP gives the energies, forces and stresses, and our own optimiser moves the atoms and the cell, with the stress corrected for the finite cutoff."}, "values": {"volume_Å3_per_atom": 8.03, "density_g_per_cm3": 2.06, "formation_energy_eV_per_atom": -1.984, "cohesive_energy_eV_per_atom": 3.97, "band_gap_eV": 5.75, "least_direct_gap_eV": 6.14, "magnetic_order": "none"}, "structure": {"cell": {"a": 4.584}, "sites": [["Li", "8c", 0.25, 0.25, 0.25], ["O", "4a", 0, 0, 0]], "relaxed_in": "r²SCAN", "starting_structure": "a measured one from the Crystallography Open Database", "before_relaxation": {"space_group": "Fm-3m", "cell": {"a": 4.614}, "sites": [["Li", "8c", 0.25, 0.25, 0.25], ["O", "4a", 0, 0, 0]]}}, "measured": ["Measured at an unlisted temperature: a = 4.614 Å (David et al., Journal of the American Chemical Society, 2007; COD 4121514). The relaxed volume is 1.9% smaller."], "notes_on_the_results": {"notes": ["Relaxed Li₂O: space group Fm-3m, 3 atoms in the primitive cell, 8.03 Å³ per atom, 2.06 g/cm³", "Neighbours: Li has 4 O at 1.99 Å [LiO₄ tetrahedron]. O has 8 Li at 1.99 Å [OLi₈ cube]. The shortest Li–Li distance is 2.29 Å.", "Formation energy: −1.984 eV per atom, from bcc Li (space group Im-3m) and O₂ molecules.", "Cohesive energy: 3.97 eV per atom, from free atoms. The elements' own are Li 1.58, O 2.81.", "Magnetism: no moments survive from a start with parallel spins.", "Band gap (r²SCAN): 5.75 eV, indirect, from Γ to X. The least direct gap is 6.14 eV, at Γ."]}, "run_times": {"this_calculation": ["VASP, r²SCAN single point, 2 runs (3 atoms): 13 s (9×9×9 k-mesh) and 14 s (6×6×6 k-mesh, spin-polarised, light settings) on 4 vCPUs (Intel Xeon).", "The learned potential PET-OMat, finite-difference Hessian to precondition DFT's relaxation (3 atoms): 9 s on 4 vCPUs (AMD EPYC).", "VASP, r²SCAN relaxation (3 atoms, 6×6×6 k-mesh, 2 steps): 21 s on 4 vCPUs (Intel Xeon).", "VASP, r²SCAN single point with band energies (3 atoms, 7×7×7 k-mesh, bands at 121 k-points): 29 s on 4 vCPUs (Intel Xeon).", "Together these used 5.7 vCPU-minutes."]}}